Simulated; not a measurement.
{"formula": "NiMnTe4", "space_group": "P2/m", "property": "one free layer's structure and bands, and the energy to peel it off the crystal", "method": {"name": "r²SCAN+rVV10", "program": "dft", "known_error": "Layers with moments or a Hubbard U are all but untested against measurement, and in our tests of r²SCAN+rVV10 on others its exfoliation energies lay within the wide scatter of measurements for three crystals and 35% under the one measurement for a fourth, and of gapless layers only graphene has been compared, whose work function it put 0.3 eV too low."}, "notes": ["Energies are for each Å² that the layer has in the crystal.", "The layer's values leave out spin–orbit coupling.", "The free layer keeps the order of spins that it has within the crystal, and no other was tried.", "r²SCAN can give a metal moments that the real one lacks, so the layer's may be false, and so may the bands that it has with them.", "The shortest contact between the crystal's layers is Te–Te.", "The layer was relaxed with about 14 Å of vacuum between its images, keeping its symmetry, and wasn't tested for distortions or unstable vibrations. Its cell is converged to about 0.3% by its stress, with any steps made between relaxations in fixed cells.", "The space group and the ground state are the bulk crystal's, as are the sizes of the errors in the later notes, though their warnings about the method hold for the layer too.", "The remaining notes are on the crystal's structure and ground state.", "r²SCAN+rVV10 can give a metal moments that are too large, or that the real one lacks, and can choose the wrong order."], "structure": {"free_layer": {"layer_group_in_its_standard_setting": "p2/m11", "cell": {"a": 3.745, "b": 6.466, "gamma": 90.0}, "columns": ["element", "x", "y", "height_Å", "moment_within_its_sphere_μB"], "atoms": [["Ni", 0.0, 0.0, 0.0, -0.12], ["Mn", 0.5, 0.5, 0.0, 3.4], ["Te", 0.0, 0.3236, -1.528, -0.1], ["Te", 0.5, 0.8439, -1.459, -0.06], ["Te", 0.5, 0.1561, 1.459, -0.06], ["Te", 0.0, 0.6764, 1.528, -0.1]], "relaxed_in": "r²SCAN+rVV10"}, "bulk_crystal": {"cell": {"a": 5.582, "b": 3.889, "c": 6.769, "beta": 90.87}, "sites": [["Ni", "1a", 0, 0, 0], ["Mn", "1f", 0, 0.5, 0.5], ["Te", "2m", 0.2624, 0, 0.3278], ["Te", "2n", 0.2391, 0.5, 0.8493]], "relaxed_in": "r²SCAN+rVV10", "starting_structure": "a calculated one from the Alexandria database"}}, "values": {"exfoliation_energy_meV_per_Å2": 28.3, "exfoliation_energy_meV_per_atom": 124, "layer_band_gap_eV": 0.0, "layer_states_at_fermi_level_per_eV_per_atom": 0.54, "layer_work_function_eV": 4.79, "layer_magnetic_order": "ferromagnetic", "layer_net_moment_μB_per_formula_unit": 2.82, "layer_thickness_between_outermost_nuclei_Å": 3.06, "layer_strain_when_freed_percent": {"least": -4.5, "greatest": -3.7}, "layer_spacing_in_the_crystal_Å": 5.58, "shortest_contact_between_layers_Å": 3.5}, "ground_state": {"method": "r²SCAN+rVV10", "program": "dft", "energy_above_hull_meV_per_atom": 35, "magnetic_order": "ferromagnetic"}, "run_times": {"this_property": ["r²SCAN+rVV10 single point, 11 runs (6 atoms, spin-polarised): from 14 s (135 k-points, cell with vacuum) to 61 s (1,344 k-points) on 16 vCPUs, summing to 7.5 min.", "r²SCAN+rVV10 relaxation in a fixed cell, 7 runs (6 atoms, 112 k-points, spin-polarised, cell with vacuum): from 17 s (4 steps) to 25 s (5 steps) on 16 vCPUs (AMD EPYC), summing to 2.5 min.", "r²SCAN+rVV10 single point with band energies (6 atoms, 135 k-points, bands at 161 k-points, spin-polarised, cell with vacuum): 30 s on 16 vCPUs (AMD EPYC).", "Together these used 2.8 vCPU-hours."]}}